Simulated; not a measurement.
{"formula": "VNiSb", "space_group": "P4/nmm", "property": "magnetocrystalline anisotropy and orbital moments", "method": {"name": "r²SCAN with spin–orbit coupling, in the projected form, by second variation, summed by tetrahedra", "program": "dft", "known_error": "On 20 ferromagnetic metals in our tests, given their measured structures and orders, it had the measured easy direction for 16 and the anisotropy constant within a factor of two for 10, but another order can reverse its sign. r²SCAN has no unique form for spins that can tilt. On 60 random magnets with small cells, in the DFT code but with smearing, older PAW data and coarser k-meshes, the spin–orbit part in its multicollinear form, which we trust less, differed from the projected form's by a median of 21%, and had the other sign for 6. In the projected form, second variation came within 10% of self-consistent runs for 56 of the 58 of those that had both."}, "notes": ["In the calculated order, spins are opposed in all of the V–V pairs at 2.67 Å and in none at 3.77 Å. The real crystal's pattern can be another.", "The anisotropy is for 0 K, and includes the dipolar energy. We haven't tested the orbital moments against measurements.", "The remaining notes are on the crystal's structure and ground state.", "r²SCAN can give a metal moments that are too large, or that the real one lacks, and can choose the wrong order."], "structure": {"origin_choice": 2, "cell": {"a": 3.774, "c": 6.558}, "sites": [["V", "2a", 0.75, 0.25, 0], ["Ni", "2c", 0.25, 0.25, 0.2831], ["Sb", "2c", 0.25, 0.25, 0.6797]], "relaxed_in": "r²SCAN", "starting_structure": "a calculated one from the Alexandria database"}, "values": {"anisotropy_constant_MJ_per_m3": -0.062, "anisotropy_energy_meV_per_magnetic_atom": -0.018, "easy_plane_at_right_angles_to": "c", "direction_is_clear_of_the_k_point_error": true, "orbital_moments_μB": {"spins along c": {"V": -0.017}, "spins along a": {"V": -0.013}}}, "ground_state": {"method": "r²SCAN", "program": "dft", "energy_above_hull_meV_per_atom": 6, "magnetic_order": "antiferromagnetic"}, "notes_on_the_results": {"notes": ["Spin–orbit coupling is added to the collinear state by second variation. In r²SCAN the spin moments within atomic spheres are V ±1.43 μB.", "The spins lie in the plane at right angles to c. Along c they cost 0.0181 meV per magnetic atom more, so K = −0.062 MJ/m³, to within about 0.022 from the k-points and how they are summed.", "In meV per magnetic atom, the energy along a less that along c is made of −0.0379 from spin–orbit coupling in second variation with smearing, +0.0056 from removing the smearing and +0.0142 from the dipolar fields between the atoms (without a sample's shape). Half the change in each element's spin–orbit energy is V +0.0150, Ni −0.0053, Sb −0.0377. That splits what two elements cause together equally between them, and would add up to the first part if second order were exact.", "Orbital moments are means over a site's atoms, projected on orthogonalised (Löwdin) atomic orbitals, in second variation, and positive where parallel to the atom's spin.", "The dipolar part is summed over the spin density of the run without spin–orbit coupling. It leaves out each atom's field on itself, taking an atom to be all the points that lie nearest to it. With touching spheres as the atoms, it would be +0.0154 meV per magnetic atom, in place of +0.0142.", "In its projected form, r²SCAN sees the spin density only along the direction that is being tested, so a tilt of the spins away from that direction has no exchange field.", "The finest k-mesh has 1,600 points. The directions' energies are summed on it by tetrahedra, which have no smearing but converge more slowly with the k-mesh. The density, the spin and orbital moments and the elements' shares have a Gaussian smearing of 0.1 eV. The PAW data and the cutoff, of 528 eV, are the defaults of the DFT code."]}, "run_times": {"this_property": ["r²SCAN single point (12 atoms, 200 k-points, spin-polarised): 37 s on 4 vCPUs (Intel Xeon).", "NumPy and SciPy, dipolar sum over the spin density: 8 s on 4 vCPUs (Intel Xeon).", "r²SCAN single point with force-theorem magnetic anisotropy, continued from the converged state (12 atoms, 200 k-points, 1,600-point k-mesh for the non-self-consistent bands, spin-polarised): 4.6 min on 4 vCPUs (Intel Xeon).", "Together these used 21 vCPU-minutes."]}}